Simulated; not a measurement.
{"step": "Rh(EtCp)* + O* → Rh(cyclo[C(CHCH3)CHCHCHCH])* + OH*", "abbreviations": {"EtCp": "ethylcyclopentadienyl, C7H9"}, "face": "Rh(111)", "about": "Part of a network of reactions for the thermal atomic layer deposition of Rh on itself. The slab was cut from the crystal at rev-vdW-DF2's lattice (a = 3.811 Å), and is 6.6 Å thick, with its lowest 50% of atoms held. In rev-vdW-DF2's tests of this slab with Cl, CO and an adatom, a finer k-mesh than the energies' moved an energy of adsorption by up to 0.01 eV (0.6%), a wider cell (where the site was the same) by 0.04 eV (2.1%), and more held layers by 0.06 eV (3.0%), where the percentages are of those energies' mean size. The clean slab has no moment in rev-vdW-DF2, but r²SCAN+rVV10 has a magnetic state that is 3 meV an atom lower, which isn't used.", "method": "Plane-wave PAW DFT in our DFT code. rev-vdW-DF2 made the structures and vibrations, from starts that learned potentials proposed, and r²SCAN+rVV10, optB88-vdW and RPBE are single points on those structures. optB88-vdW is close kin to rev-vdW-DF2, so their agreement shows little, and RPBE has no dispersion, so it binds large fragments too weakly. A star marks what is adsorbed. Each fragment is alone in its cell on a clean face, where a film that grows is crowded and rough. Energies are electronic, with no zero-point energy unless they say so. The slab is Rh64, with its lowest 32 atoms held, in a cell of 1.01 nm² by 25 Å, with a dipole correction. Its k-mesh is 2×2 shifted for structures and 3×3 shifted for energies, which are extrapolated from a Gaussian smearing of 0.2 eV. Each energy had a search for lower electronic states. rev-vdW-DF2's also tested for a magnet, and the other methods have spin only where it found one. Wavenumbers are with the slab held still, so by the reduced mass the stretch of a bond to one of its atoms is too low, by up to about half where that atom is much the lighter. Reactants and products are each at their lowest found, and apart, from runs that aren't among those timed here. Atoms count as bonded within 1.22 times the sum of their covalent radii plus 0.1 Å, and hollows of different stacking aren't told apart.", "search": "The learned potential PET-MAD began 18 scans and 40 guesses with the bonds half made, and refined the lowest, which it also tried at 24 other places. Another learned potential climbed from 32 copies of the lowest tops. DFT tried 4 of the lowest paths, and a lower one may exist. Moves between sites and conformers are taken to be faster than the step. One calculator jumped between all these structures, which is the likely cause of any warning on its trajectory's energy.", "known_errors": ["Against 15 barriers of small molecules on Ru, Rh, Ir and NiAl, derived from measurements (three are those of functionals that match molecular beams, one of them RPBE), the mean absolute error was 0.41 eV (46% of the mean size) in rev-vdW-DF2, 0.50 (55%) in r²SCAN+rVV10, 0.35 (39%) in optB88-vdW and 0.16 (18%) in RPBE. On average rev-vdW-DF2 put the 7 from the gas 0.56 eV (77%) too low, the 5 splittings on the surface 0.29 eV (31%) too low and the 3 recombinations 0.28 eV (22%) too high. In rev-vdW-DF2, 29 differences between them of over 0.2 eV (0.87 on average) were 58% off, and 86% had the right sign. So rev-vdW-DF2 missed our pass mark (0.2 eV and 25%, with differences under 50% off and 85% right in sign). RPBE met it. Trends between faces are barely tested. No measured case had a halogen, a precursor or a large ligand, or was on Mo or a silicide.", "In all 26 whole reactions that were checked against tabulated enthalpies (of metal halides, carbonyls and RuO₄), all four methods put the way from the gaseous precursor to the film too far uphill, by a mean 1.6 to 1.9 eV a molecule (47% to 57% of the mean size). Their spread doesn't show this error, and how it's shared among the steps is unknown.", "A random 162 steps were searched again on PET-MAD alone, about three times as hard and from another seed. In rev-vdW-DF2 its top was over 0.1 eV lower (about 14% of a typical barrier) in 24, and that much higher in 11. Only 10 of the lower ones were converged saddles that lead to the products, and those were at most 0.5 eV lower.", "As a test of the program alone, VASP made r²SCAN+rVV10 single points on the same structures for 1099 steps of smaller fragments without spin. Its barriers differed from our DFT code's by a mean 0.004 eV (0.6% of their mean size), and by at most 0.03."], "outcome": "The top is a saddle that was converged on DFT's forces, with a negative curvature along its mode. DFT relaxations from its two sides gave the structures before and after it. Those could stop at 0.05 eV/Å, so either may be a shelf and no true minimum.", "top_above_the_reactants_eV": {"rev-vdW-DF2": 1.04, "r²SCAN+rVV10": 1.11, "optB88-vdW": 1.06, "RPBE": 1.09, "range": "0.07 eV, 7% of their mean size (0.07 eV without RPBE)"}, "reaction_energy_eV": {"rev-vdW-DF2": 0.01, "r²SCAN+rVV10": -0.18, "optB88-vdW": 0.18, "RPBE": 0.88, "range": "1.06 eV, 339% of their mean size (0.36 eV without RPBE)", "signs": "differ"}, "rates": {"about": "By transition-state theory, at kT/h over the highest in free energy of the top and the two sides, with no tunnelling, diffusion or count of equivalent paths. Where two fragments meet, a constant is per site, and is to be multiplied by both coverages. The adsorbate's atoms vibrate harmonically on a rigid slab, with imaginary modes and those under 50 cm⁻¹ raised to that, which understates the entropy of what is loosely bound.", "°C": [200, 300, 400], "forward": {"rev-vdW-DF2_zero_point_change_to_the_top_eV": -0.15, "rev-vdW-DF2_prefactor_over_the_top_at_300_°C_per_s": "3.6e+12", "log10_rate_constant_per_s": {"rev-vdW-DF2": [3.1, 4.8, 6.0], "r²SCAN+rVV10": [2.3, 4.2, 5.5], "optB88-vdW": [2.8, 4.6, 5.8], "RPBE": [2.5, 4.3, 5.6], "range": [0.8, 0.6, 0.5], "range_without_RPBE": [0.8, 0.6, 0.5]}}, "backward": {"rev-vdW-DF2_zero_point_change_to_the_top_eV": -0.04, "rev-vdW-DF2_prefactor_over_the_top_at_300_°C_per_s": "5.8e+13", "log10_rate_constant_per_s": {"rev-vdW-DF2": [3.2, 5.1, 6.4], "r²SCAN+rVV10": [0.4, 2.8, 4.4], "optB88-vdW": [4.7, 6.3, 7.4], "RPBE": [11.9, 12.2, 12.5], "range": [11.5, 9.4, 8.1], "range_without_RPBE": [4.3, 3.5, 3.0]}}}, "in_rev-vdW-DF2": {"apart": {"Rh(EtCp)*": "Rh to 3 Rh", "O*": "O to 3 Rh", "Rh(cyclo[C(CHCH3)CHCHCHCH])*": "Rh to 3 Rh; C to 1 Rh (×5)", "OH*": "O to 3 Rh"}, "along_the_path": {"before": {"eV_against_the_top_on_the_structures_mesh": -1.07, "parting_C6–H7_Å": 1.1, "forming_H7–O18_Å": 2.38, "bonded": "Rh to 3 Rh; O to 3 Rh"}, "top": {"eV_against_the_top_on_the_structures_mesh": 0.0, "parting_C6–H7_Å": 1.53, "forming_H7–O18_Å": 1.1, "bonded": "Rh to 3 Rh; O to 3 Rh"}, "after": {"eV_against_the_top_on_the_structures_mesh": -0.06, "parting_C6–H7_Å": 2.2, "forming_H7–O18_Å": 0.99, "bonded": "Rh to 3 Rh; O to 3 Rh"}}, "at_the_top": {"bonds_to_the_slab_Å": {"Rh1–Rh(s)": [2.47, 2.51, 2.71], "O18–Rh(s)": [2.08, 2.1, 2.13]}, "own_bonds_Å": {"C2–C6": 1.51, "Rh1–C9": 2.35, "C6–C9": 1.41, "Rh1–C10": 2.22, "C9–C10": 1.45, "Rh1–C12": 2.17, "C10–C12": 1.42, "Rh1–C14": 2.18, "C12–C14": 1.44, "Rh1–C16": 2.2, "C9–C16": 1.46, "C14–C16": 1.42}, "bader_charge_e": -0.33, "bader_charges_e": {"Rh1": 0.24, "C2": 0.03, "C6": -0.11, "C9": -0.04, "C10": -0.09, "C12": -0.07, "C14": -0.07, "C16": -0.09, "O18": -0.94}, "work_function_eV": {"clean": 5.43, "with_it": 4.29}, "d_band_centre_of_the_bonded_atoms_when_clean_eV": -1.77, "largest_move_of_a_slab_atom_Å": 0.09, "wavenumbers_cm-1": "626i 39 41 58 99 110 128 145 155 210 289 294 302 339 351 416 452 534 545 613 673 786 793 805 851 870 878 892 980 1005 1015 1030 1040 1052 1068 1179 1231 1284 1318 1335 1365 1369 1394 1435 1436 1553 2906 2956 3006 3020 3129 3136 3144 3152", "structure_Å": "Rh1 0.00 0.00 1.99; C2 -3.50 1.54 4.07; H3 -3.70 1.15 5.09; H4 -4.17 2.39 3.90; H5 -3.79 0.75 3.36; C6 -2.06 1.94 3.88; H7 -2.17 2.51 2.46; H8 -1.76 2.93 4.25; C9 -1.03 0.98 3.86; C10 0.40 1.24 3.78; H11 0.85 2.23 3.73; C12 1.11 0.01 3.86; H13 2.19 -0.11 3.88; C14 0.14 -1.06 3.89; H15 0.36 -2.12 3.94; C16 -1.15 -0.47 3.80; H17 -2.09 -1.02 3.78; O18 -2.37 2.85 1.43; Rh(s) 1.63 -1.00 0.06; Rh(s) 0.34 1.40 -0.02; Rh(s) -1.12 -1.06 0.01; Rh(s) -1.03 3.70 0.05; Rh(s) -2.38 1.29 0.06; Rh(s) -3.78 3.68 0.07"}}, "run_times": ["a search for a fragment's poses with the learned potential PET-MAD (81 atoms): 461 s on 16 vCPUs (AMD EPYC).", "a search for a step's saddles with the learned potential PET-MAD (82 atoms): 1,967 s on 16 vCPUs (Intel Xeon).", "rev-vdW-DF2 search for a saddle and its ends in our DFT code, with the learned potential PET-MAD choosing the steps, 2 runs (82 atoms): 620 to 790 s each on 16 vCPUs (AMD EPYC).", "rev-vdW-DF2 relaxation of a slab in our DFT code (64 atoms): 27 s on 16 vCPUs (AMD EPYC).", "rev-vdW-DF2 single point on a slab in our DFT code, with a search for lower electronic states, 3 runs (64 to 82 atoms): 18 to 327 s each on 16 vCPUs (AMD EPYC).", "r²SCAN+rVV10 single point on a slab in our DFT code, with a search for lower electronic states, 2 runs (64 to 82 atoms): 101 to 173 s each on 16 vCPUs (AMD EPYC).", "optB88-vdW single point on a slab in our DFT code, with a search for lower electronic states, 2 runs (64 to 82 atoms): 40 to 118 s each on 16 vCPUs (AMD EPYC).", "RPBE single point on a slab in our DFT code, with a search for lower electronic states, 2 runs (64 to 82 atoms): 29 to 47 s each on 16 vCPUs (AMD EPYC).", "searches for saddles and their ends with a learned potential, and not DFT (82 atoms): 9 s on one shared H100.", "rev-vdW-DF2 force constants of an adsorbate by finite differences in our DFT code, 3 runs (82 atoms): 522 to 1,692 s each on 16 vCPUs (AMD EPYC, Intel Xeon)."]}